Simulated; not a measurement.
{"formula": "C9H7AgBF4N7", "space_group": "P2_1/m", "property": "Bader charges", "method": {"name": "r²SCAN+rVV10, with Bader's analysis of the density", "program": "our DFT code", "known_error": "In our tests on over 100 crystals, our DFT code's and VASP's mean charges of an element differed by 0.01 e in the median, and by about 0.3 e at most, in perchlorates, where our DFT code's match a calculation with all the electrons."}, "notes": ["Sites are numbered by element in the order of the structure's list, and are given only where an element's atoms differ by 0.05 e or more.", "A Bader charge is not an oxidation state: in a salt it's usually smaller, and in an alloy it also counts how the atoms share the space.", "Our own script averages the atoms' charges, and gives any maximum of the density on a bond between two like atoms of a non-metal or metalloid to those atoms.", "The remaining notes are on the crystal's structure and ground state.", "r²SCAN+rVV10 puts Cu's and Ag's filled d levels too high, so such a compound's gap is typically 0.6 to 1.1 eV too narrow, and can close."], "structure": {"cell": {"a": 5.572, "b": 14.155, "c": 7.602, "beta": 92.92}, "sites": [["Ag", "2a", 0, 0, 0], ["B", "2e", 0.0495, 0.25, 0.4301], ["C", "2e", 0.0365, 0.25, 0.9752], ["C", "4f", 0.3313, 0.1717, 0.8508], ["C", "4f", 0.3304, 0.0181, 0.3132], ["C", "4f", 0.3587, 0.5768, 0.2865], ["C", "4f", 0.4673, 0.5608, 0.759], ["N", "2e", 0.4478, 0.25, 0.8111], ["N", "4f", 0.1274, 0.1667, 0.9343], ["N", "4f", 0.3255, 0.0028, 0.8278], ["N", "4f", 0.4339, 0.0875, 0.7999], ["H", "2e", 0.8749, 0.25, 0.0483], ["H", "4f", 0.1907, 0.0529, 0.3819], ["H", "4f", 0.2542, 0.6366, 0.3246], ["H", "4f", 0.4184, 0.6346, 0.7592], ["F", "2e", 0.2371, 0.25, 0.3154], ["F", "2e", 0.8272, 0.25, 0.3342], ["F", "4f", 0.0639, 0.1692, 0.5377]], "relaxed_in": "r²SCAN+rVV10", "starting_structure": "a measured one from the Crystallography Open Database"}, "values": {"mean_charges_e": {"Ag": 0.65, "B": 2.52, "C": 0.71, "N": -1.03, "H": 0.16, "F": -0.86}, "charges_of_unlike_sites_e": {"C1": 1.24, "C2": 1.68, "C3": -0.01, "C4": 0.35, "C5": 0.53, "N1": -1.26, "N2": -1.28, "N3": -0.76, "N4": -0.94, "H1": 0.14, "H2": 0.15, "H3": 0.19, "H4": 0.16}, "mean_basin_volumes_Å3": {"Ag": 20.9, "B": 1.0, "C": 8.8, "N": 12.8, "H": 5.7, "F": 16.1}}, "ground_state": {"method": "r²SCAN+rVV10", "program": "our DFT code", "energy_above_hull_meV_per_atom": 246, "magnetic_order": "none"}, "run_times": {"this_property": ["Our DFT code, r²SCAN+rVV10 single point with Bader charges (58 atoms, 64 k-points): 42 s on 16 vCPUs (AMD EPYC)."]}}